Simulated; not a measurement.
{"formula": "CaMn2F6", "space_group": "P4_2/mnm", "property": "phonon spectrum", "method": {"name": "harmonic phonons by finite displacements in r²SCAN+U", "program": "The DFT code for the forces and phonopy 4.13 for the interpolation, with our own scripts for the force constants and sums", "known_error": "In our tests of r²SCAN on magnetic insulators, mostly with a U, the highest optical frequency at Γ, without any longitudinal shift, was typically 1% from the measured one and at worst 35% (17 crystals), and the entropy, which lacks the spins' part, up to 22% too low (4)."}, "notes": ["The force constants are from frozen waves at 6 distinct wavevectors, on a superlattice that is at least 9 Å across.", "The LO–TO splitting is from Born charges and ε∞ found by perturbation theory with PBEsol+U, on the crystal as relaxed in PBEsol+U, with a U of 3.9 eV on Mn, so the longitudinal modes and the highest frequency are less sure than the rest.", "The optical frequencies at Γ are without the shift of the longitudinal modes.", "On a superlattice under 10 Å across the displacements may be off by 5% or more, since it has few of the long waves on which they rest.", "The sums over the modes are given whether or not the crystal survives to each temperature, and leave out anharmonicity, thermal expansion and the spins' part.", "An instability between the calculated wavevectors could be missed, as could a weak one to a uniform strain.", "The Debye temperature is that of a Debye spectrum with the same mean frequency, and can lie far from the usual one, which rests on the sound waves.", "The dispersion's lines are in the reciprocal axes of the conventional cell, and run from Γ up to the wave that doubles the primitive cell. A point with * is interpolated, which is least sure for the lowest branches, and can make a real mode imaginary. At ζ = 0 the longitudinal modes have their shift for that direction. On a superlattice under 10 Å across, a low mode with * can be off by half or more, as one was in our test of HfVGe.", "The remaining notes are on the crystal's structure and ground state.", "In our tests on five chlorides and bromides, the gap in r²SCAN with a U was up to 1.5 eV too narrow. We have tested no fluoride, whose gap may be several eV too narrow.", "r²SCAN+U can choose the wrong magnetic order, or give one to a crystal that really has none."], "values": {"has_imaginary_modes": false, "highest_frequency_cm-1": 493, "optical_frequencies_at_gamma_cm-1": [44, 81, 81, 90, 90, 103, 104, 117, 117, 120, 140, 140, 152, 152, 168, 196, 196, 203, 203, 207, 207, 209, 217, 242, 242, 244, 250, 262, 262, 288, 288, 290, 290, 295, 308, 313, 325, 334, 343, 343, 343, 350, 350, 363, 363, 364, 438, 438, 443, 463, 464], "highest_longitudinal_frequency_at_gamma_cm-1": 493, "frequencies_at_zone_boundary_cm-1": {"A": [41, 41, 64, 64, 69, 69, 101, 101, 124, 124, 134, 134, 134, 134, 135, 135, 139, 139, 146, 146, 180, 180, 187, 187, 253, 253, 254, 254, 277, 277, 287, 287, 298, 298, 298, 298, 308, 308, 312, 312, 328, 328, 343, 343, 352, 352, 363, 363, 420, 420, 431, 431, 449, 449], "Z": [43, 43, 47, 47, 65, 65, 95, 95, 108, 108, 134, 134, 144, 144, 144, 144, 152, 152, 167, 167, 169, 169, 209, 209, 234, 234, 247, 247, 258, 258, 265, 265, 273, 273, 299, 299, 311, 311, 328, 328, 343, 343, 350, 350, 353, 353, 362, 362, 431, 431, 456, 456, 478, 478], "M": [46, 46, 53, 53, 80, 80, 85, 85, 101, 101, 126, 126, 133, 133, 134, 134, 139, 139, 152, 152, 216, 216, 218, 218, 239, 239, 244, 244, 250, 250, 293, 293, 297, 297, 302, 302, 310, 310, 311, 311, 326, 326, 342, 342, 356, 356, 363, 363, 423, 423, 430, 430, 449, 449], "R": [82, 82, 90, 90, 91, 91, 109, 109, 112, 112, 142, 142, 144, 144, 150, 150, 161, 161, 170, 170, 174, 174, 179, 179, 223, 223, 235, 235, 249, 249, 268, 268, 282, 282, 287, 287, 308, 308, 310, 310, 322, 322, 360, 360, 374, 374, 383, 383, 405, 405, 451, 451, 478, 478], "X": [83, 83, 84, 84, 100, 100, 103, 103, 110, 110, 113, 113, 152, 152, 154, 154, 156, 156, 171, 171, 181, 181, 187, 187, 238, 238, 241, 241, 248, 248, 260, 260, 280, 280, 286, 286, 300, 300, 312, 312, 317, 317, 350, 350, 383, 383, 386, 386, 424, 424, 428, 428, 485, 485]}, "dispersion_cm-1": {"(ζ, 0, 0)": {"ζ = 0": [0, 0, 0, 44, 81, 82, 90, 90, 103, 104, 117, 120, 121, 140, 140, 152, 168, 192, 196, 196, 203, 203, 207, 208, 209, 217, 242, 242, 244, 250, 262, 263, 288, 288, 290, 291, 295, 308, 313, 325, 334, 343, 343, 343, 350, 355, 363, 364, 438, 438, 443, 463, 464, 493], "ζ = 1/4*": [45, 64, 66, 81, 82, 84, 100, 101, 107, 112, 112, 120, 129, 136, 147, 154, 155, 162, 187, 192, 193, 195, 198, 204, 223, 229, 240, 240, 248, 256, 260, 265, 283, 284, 287, 288, 296, 301, 310, 318, 320, 322, 346, 354, 361, 362, 373, 402, 425, 433, 434, 447, 472, 492], "ζ = 1/2": [83, 83, 84, 84, 100, 100, 103, 103, 110, 110, 113, 113, 152, 152, 154, 154, 156, 156, 171, 171, 181, 181, 187, 187, 238, 238, 241, 241, 248, 248, 260, 260, 280, 280, 286, 286, 300, 300, 312, 312, 317, 317, 350, 350, 383, 383, 386, 386, 424, 424, 428, 428, 485, 485]}, "(ζ, ζ, 0)": {"ζ = 0": [0, 0, 0, 44, 81, 82, 90, 90, 103, 104, 117, 120, 121, 140, 140, 152, 168, 192, 196, 196, 203, 203, 207, 208, 209, 217, 242, 242, 244, 250, 262, 263, 288, 288, 290, 291, 295, 308, 313, 325, 334, 343, 343, 343, 350, 355, 363, 364, 438, 438, 443, 463, 464, 493], "ζ = 1/4*": [39, 56, 59, 80, 82, 96, 102, 105, 109, 118, 119, 121, 136, 138, 140, 142, 150, 161, 167, 172, 178, 186, 225, 226, 230, 234, 239, 241, 243, 249, 255, 280, 284, 287, 292, 292, 297, 303, 305, 319, 329, 333, 343, 350, 353, 364, 385, 393, 411, 420, 441, 446, 461, 484], "ζ = 1/2": [46, 46, 53, 53, 80, 80, 85, 85, 101, 101, 126, 126, 133, 133, 134, 134, 139, 139, 152, 152, 216, 216, 218, 218, 239, 239, 244, 244, 250, 250, 293, 293, 297, 297, 302, 302, 310, 310, 311, 311, 326, 326, 342, 342, 356, 356, 363, 363, 423, 423, 430, 430, 449, 449]}, "(0, 0, ζ)": {"ζ = 0": [0, 0, 0, 44, 81, 81, 90, 90, 103, 104, 117, 117, 120, 140, 140, 152, 152, 168, 196, 196, 203, 203, 207, 207, 209, 217, 242, 242, 244, 252, 262, 262, 288, 288, 290, 290, 308, 313, 325, 331, 343, 343, 343, 350, 350, 363, 363, 364, 438, 438, 443, 463, 464, 482], "ζ = 1/4*": [22, 22, 50, 55, 67, 67, 84, 94, 94, 124, 125, 125, 134, 141, 141, 151, 151, 158, 160, 182, 182, 201, 210, 215, 225, 225, 240, 244, 244, 261, 261, 271, 279, 279, 297, 297, 308, 313, 326, 330, 343, 343, 345, 350, 350, 361, 363, 363, 432, 437, 447, 462, 470, 481], "ζ = 1/2": [43, 43, 47, 47, 65, 65, 95, 95, 108, 108, 134, 134, 144, 144, 144, 144, 152, 152, 167, 167, 169, 169, 209, 209, 234, 234, 247, 247, 258, 258, 265, 265, 273, 273, 299, 299, 311, 311, 328, 328, 343, 343, 350, 350, 353, 353, 362, 362, 431, 431, 456, 456, 478, 478]}}, "density_of_states": {"bin_width_cm-1": 25, "percent_of_modes": [0, 1, 4, 8, 7, 9, 8, 6, 3, 7, 6, 9, 9, 3, 8, 2, 3, 4, 3, 2]}, "mean_frequency_cm-1": 240, "mean_frequency_by_element_cm-1": {"Ca": 238, "Mn": 199, "F": 255}, "debye_temperature_of_the_mean_frequency_K": 461, "widest_gap_cm-1": 0, "zero_point_energy_meV_per_atom": 44.7, "vibrational_free_energy_meV_per_atom": {"50 K": 44, "100 K": 42, "200 K": 29, "298 K": 6, "600 K": -105, "1000 K": -310}, "vibrational_entropy_J_per_K_mol_atoms": {"50 K": 2.1, "100 K": 7.5, "200 K": 18.2, "298 K": 26.4, "600 K": 42.7, "1000 K": 55.1}, "isochoric_heat_capacity_J_per_K_mol_atoms": {"50 K": 4.6, "100 K": 11.4, "200 K": 19.1, "298 K": 21.9, "600 K": 24.1, "1000 K": 24.6}, "isochoric_specific_heat_at_298_K_J_per_g_K": 0.747, "mean_on_site_force_constant_N_per_m": {"Ca": 164, "Mn": 159, "F": 89}, "rms_displacement_along_one_axis_at_298_K_Å": {"Ca": 0.102, "Mn": 0.095, "F": 0.13}, "rms_displacement_along_one_axis_at_0_K_Å": {"Ca": 0.05, "Mn": 0.046, "F": 0.069}, "rms_displacement_by_axis_at_298_K_Å": {"Ca": {"c": 0.087, "perpendicular to c": 0.109}, "Mn": {"c": 0.084, "perpendicular to c": 0.1}, "F": {"c": 0.109, "perpendicular to c": 0.139}}}, "structure": {"cell": {"a": 4.986, "c": 10.163}, "sites": [["Ca", "2a", 0, 0, 0], ["Mn", "4e", 0, 0, 0.3328], ["F", "4f", 0.3154, 0.3154, 0], ["F", "8j", 0.3001, 0.3001, 0.3259]], "relaxed_in": "r²SCAN+U (U = 1.7 eV on Mn)", "starting_structure": "a calculated one from the Alexandria database"}, "ground_state": {"method": "r²SCAN+U", "program": "dft", "energy_above_hull_meV_per_atom": 32, "magnetic_order": "antiferromagnetic"}, "notes_on_the_results": {"notes": ["The zone's boundary is listed only where a wave doubles the cell. The softest mode there has 54% of its kinetic energy on F, 32% on Ca and 15% on Mn, and moves the atoms mostly perpendicular to c. Ca moves furthest.", "The spectrum has no gap wider than 6 cm⁻¹.", "The forces are those of its calculated antiferromagnetic order at 0 K."]}, "run_times": {"this_property": ["r²SCAN+U single point (18 atoms, 64 k-points, spin-polarised): 23 s on 4 vCPUs (AMD EPYC).", "r²SCAN+U single point, 41 runs (spin-polarised): from 14 s (18 atoms, 64 k-points) to 42 s (36 atoms, 32 k-points) on 16 vCPUs (AMD EPYC), summing to 21 min.", "PBEsol+U single point, 2 runs (18 atoms, spin-polarised): 18 s (75 k-points) and 31 s (144 k-points) on 4 vCPUs (AMD EPYC).", "PBEsol+U relaxation (18 atoms, 75 k-points, spin-polarised, 4 steps): 11 s on 16 vCPUs (AMD EPYC).", "PBEsol+U single point with band energies (18 atoms, 144 k-points, bands at 46 k-points, spin-polarised): 22 s on 16 vCPUs (AMD EPYC).", "PBEsol+U single point with band energies (18 atoms, 144 k-points, bands at 15 k-points, spin-polarised): 44 s on 4 vCPUs (AMD EPYC).", "PBEsol+U DFPT permittivity and Born charges with their ground state (18 atoms, 75 k-points, further k-points of its own for the field's response, spin-polarised): 28 s on 16 vCPUs (AMD EPYC).", "phonopy, phonon spectrum and thermal properties from given force constants (18 atoms): 6 s on 4 vCPUs (Intel Xeon).", "phonopy, phonon density of states from given force constants (18 atoms): 2 s on 4 vCPUs (Intel Xeon).", "phonopy, phonon dispersion from given force constants (18 atoms): 2 s on 4 vCPUs (Intel Xeon).", "Together these used 6.1 vCPU-hours."]}}